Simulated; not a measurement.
{"formula": "Y2SnAs", "space_group": "R-3m", "property": "relaxed structure and formation energy", "method": {"name": "r²SCAN+rVV10", "program": "dft"}, "notes": ["A learned potential took the relaxation's first steps, and DFT finished it. No distortion of lower symmetry was looked for, except any that an order of spins or orbitals brings, so the crystal may be unstable against one.", "The values with spin–orbit coupling rest on a further run, with no atom moved. All the others leave it out.", "The hull is built from a list of measured and predicted phases of these elements, in the same method. Most of those were relaxed by a learned potential and then loosely by DFT, which in a few left the potential's cell as it was.", "In our tests the cohesive energies of 22 transition metals missed by 0.4 eV per atom on average, and a compound carries its elements' errors in proportion.", "The states at the Fermi level are averaged over about 0.1 eV.", "Our list of phases has no other structure of this formula, so none was compared."], "structure": {"cell": {"a": 4.041, "c": 22.721}, "sites": [["Y", "6c", 0, 0, 0.2397], ["Sn", "3a", 0, 0, 0], ["As", "3b", 0, 0, 0.5]], "relaxed_in": "r²SCAN+rVV10", "before_relaxation": {"source": "a calculated one from the Alexandria database", "space_group": "R-3m", "cell": {"a": 4.05, "c": 22.943}, "sites": [["Y", "6c", 0, 0, 0.2395], ["Sn", "3a", 0, 0, 0], ["As", "3b", 0, 0, 0.5]]}}, "values": {"formation_energy_eV_per_atom": -1.269, "energy_above_hull_meV_per_atom": 92, "cohesive_energy_eV_per_atom": 5.07, "band_gap_eV": 0.0, "states_at_fermi_level_per_eV_per_atom": 0.32, "unenhanced_sommerfeld_coefficient_mJ_per_K2_per_mol_of_atoms": 0.75, "density_g_per_cm3": 5.76, "volume_Å3_per_atom": 26.77, "magnetic_order": "none", "formation_energy_with_spin_orbit_eV_per_atom": -1.272, "band_gap_with_spin_orbit_eV": 0.0, "states_at_fermi_level_with_spin_orbit_per_eV_per_atom": 0.33, "dimensions_of_bonding": 3, "is_polar": false, "nearest_neighbours_Å": {"Y–As": 2.86, "Y–Sn": 3.16}, "neighbours": {"Y": "3 As at 2.86 Å and 3 Sn at 3.16 Å", "Sn": "6 Y at 3.16 Å [octahedron, angles 80 to 100°]", "As": "6 Y at 2.86 Å [AsY₆ octahedron]"}, "lowest_mixture_of_other_formulas": [{"formula": "YAs", "space_group": "Fm-3m", "share_of_atoms": 0.5, "formation_energy_eV_per_atom": -1.831, "structure_is_from": "the Materials Project"}, {"formula": "YSn", "space_group": "Cmcm", "share_of_atoms": 0.5, "formation_energy_eV_per_atom": -0.891, "structure_is_by_analogy": true}], "energy_above_that_mixture_meV_per_atom": 92}, "notes_on_the_results": {"notes": ["Through its 3 As, Y shares edges with 3 Y, and corners with 9 Y (Y–As–Y 90 to 180°). That count leaves out Sn.", "The formation energy is relative to hcp Y (ferromagnetic in r²SCAN+rVV10, unlike the real metal; the moments lower that metal by about 40 meV per Y atom), grey Sn and grey As.", "No lower state came from starting with parallel or opposed spins."], "on_the_method": {"known_error": "On compounds with a large volume per atom in our tests, it missed measured formation enthalpies by 0.06 eV per atom and volumes by 1.7% on average. Its competing phases and elements may have used any of our builds. Put on one zero, their energies agreed within 0.13 meV per atom in nine of ten, but about one magnetic run in fifty ended in another state."}}, "run_times": {"relaxation_and_ground_state": ["The learned potential PET-MAD, first guess at the structure, which DFT may not use (4 atoms): 11 s on 4 vCPUs (Intel Xeon).", "r²SCAN+rVV10 single point, 6 runs: from 5 s (4 atoms, 392 k-points, light settings) to 11 s (8 atoms, 196 k-points, spin-polarised, light settings) on 4 vCPUs (AMD EPYC), summing to 44 s.", "r²SCAN+rVV10 single point, 2 runs (8 atoms, 196 k-points, spin-polarised, light settings): 5 to 10 s each on 16 vCPUs.", "r²SCAN+rVV10 relaxation (4 atoms, 392 k-points, 5 steps): 9 s on 4 vCPUs (AMD EPYC).", "r²SCAN+rVV10 relaxation (4 atoms, 2,646 k-points, 4 steps): 8 s on 16 vCPUs (AMD EPYC).", "r²SCAN+rVV10 single point with band energies (4 atoms, 400 k-points, bands at 213 k-points): 6 s on 4 vCPUs (AMD EPYC).", "r²SCAN+rVV10 single point with density of states (4 atoms, 1,372 k-points): 10 s on 4 vCPUs (AMD EPYC).", "r²SCAN+rVV10+SOC single point with density of states (4 atoms, 1,372 k-points): 19 s on 16 vCPUs (Intel Xeon).", "Together these used 17 vCPU-minutes."]}}